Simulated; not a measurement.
{"formula": "Cr2(CN2)3", "space_group": "R-3c", "property": "Bader charges", "method": {"name": "r²SCAN, with Bader's analysis of the density", "program": "our DFT code", "known_error": "In our tests on over 100 crystals, our DFT code's and VASP's mean charges of an element differed by 0.01 e in the median, and by about 0.3 e at most, in perchlorates, where our DFT code's match a calculation with all the electrons."}, "notes": ["A Bader charge is not an oxidation state: in a salt it's usually smaller, and in an alloy it also counts how the atoms share the space.", "Our own script averages the atoms' charges, and gives any maximum of the density on a bond between two like atoms of a non-metal or metalloid to those atoms.", "The remaining notes are on the crystal's structure and ground state.", "r²SCAN can choose the wrong magnetic order, or give one to a crystal that really has none."], "caution": "The crystal's structure or ground state is in some doubt; see the notes after the results.", "values": {"mean_charges_e": {"Cr": 1.78, "C": 1.82, "N": -1.5}, "mean_basin_volumes_Å3": {"Cr": 8.2, "C": 5.9, "N": 14.6}}, "structure": {"cell": {"a": 5.497, "c": 27.956}, "sites": [["Cr", "12c", 0, 0, 0.1653], ["C", "18e", 0.3166, 0, 0.25], ["N", "36f", 0.0018, 0.381, 0.5405]], "relaxed_in": "r²SCAN", "starting_structure": "a calculated one from the Materials Project"}, "ground_state": {"method": "r²SCAN", "program": "our DFT code", "energy_above_hull_meV_per_atom": 51, "magnetic_order": "ferromagnetic"}, "notes_on_the_results": {"notes": ["The remaining notes are on the crystal's structure and ground state.", "Without a U, the gap in r²SCAN of a compound with moments on an open d shell can be several times too narrow."]}, "run_times": {"this_property": ["Our DFT code, r²SCAN single point with Bader charges (22 atoms, 200 k-points, spin-polarised): 22 s on 16 vCPUs (AMD EPYC)."]}}